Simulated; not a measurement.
{"formula": "HfCo4Ge2", "space_group": "P4_2/mnm", "property": "magnetocrystalline anisotropy and orbital moments", "method": {"name": "r²SCAN with spin–orbit coupling, in the projected form, by second variation, summed by tetrahedra, without the spins' canting", "program": "dft", "known_error": "On 20 ferromagnetic metals in our tests, given their measured structures and orders, it had the measured easy direction for 16 and the anisotropy constant within a factor of two for 10, but another order can reverse its sign. r²SCAN has no unique form for spins that can tilt. On 60 random magnets with small cells, in the DFT code but with smearing, older PAW data and coarser k-meshes, the spin–orbit part in its multicollinear form, which we trust less, differed from the projected form's by a median of 21%, and had the other sign for 6."}, "notes": ["The anisotropy field is 2K/M, the magnetic hardness is √(K/μ₀M²), and the bound on the energy product is for a coercivity as large as that field.", "With so heavy an element, second variation can be a third off a self-consistent result.", "The anisotropy is for 0 K, and includes the dipolar energy. We haven't tested the orbital moments against measurements.", "The remaining notes are on the crystal's structure and ground state.", "r²SCAN puts the magnetic metals Cr, Fe and Co too low in energy beside many of their compounds, so one that has been made can seem unstable, most of all where that element is among its competing phases.", "r²SCAN can give a metal moments that are too large, or that the real one lacks, and can choose the wrong order."], "values": {"anisotropy_constant_MJ_per_m3": 1.68, "anisotropy_energy_meV_per_magnetic_atom": 0.24, "easy_axis": "c", "direction_is_clear_of_the_k_point_error": true, "anisotropy_field_T": 5.3, "magnetic_hardness_parameter": 1.83, "bound_on_the_energy_product_kJ_per_m3": 126, "spin_magnetisation_T": 0.8, "orbital_moments_μB": {"spins along c": {"Hf": 0.015, "Co": 0.09}, "spins along a": {"Hf": -0.001, "Co": 0.072}}}, "structure": {"cell": {"a": 6.919, "c": 3.877}, "sites": [["Hf", "2a", 0, 0, 0], ["Co", "8i", 0.1441, 0.5974, 0], ["Ge", "4f", 0.2886, 0.2886, 0]], "relaxed_in": "r²SCAN", "starting_structure": "a calculated one from the Alexandria database"}, "ground_state": {"method": "r²SCAN", "program": "dft", "energy_above_hull_meV_per_atom": 75, "magnetic_order": "ferromagnetic"}, "notes_on_the_results": {"notes": ["Spin–orbit coupling is added to the collinear state by second variation. In r²SCAN the spin moments within atomic spheres are Co 1.68 μB.", "The easy axis is c. Spins at right angles to it, along a, cost 0.243 meV per magnetic atom more, so K = 1.68 MJ/m³, to within about 0.02 from the k-points and how they are summed.", "In meV per magnetic atom, the energy along a less that along c is made of +0.234 from spin–orbit coupling in second variation with smearing, +0.005 from removing the smearing and +0.005 from the dipolar fields between the atoms (without a sample's shape). Half the change in each element's spin–orbit energy is Hf +0.009, Co +0.212, Ge +0.015. That splits what two elements cause together equally between them, and would add up to the first part if second order were exact.", "Orbital moments are means over a site's atoms, projected on orthogonalised (Löwdin) atomic orbitals, in second variation, and positive where parallel to the atom's spin.", "The dipolar part is summed over the spin density of the run without spin–orbit coupling. It leaves out each atom's field on itself, taking an atom to be all the points that lie nearest to it.", "In its projected form, r²SCAN sees the spin density only along the direction that is being tested, so a tilt of the spins away from that direction has no exchange field. Symmetry lets the spins cant when they lie along some of these directions. The projected form leaves out the energy of that canting, which can exceed the whole anisotropy, and reverse its sign.", "The finest k-mesh has 2,000 points. The directions' energies are summed on it by tetrahedra, which have no smearing but converge more slowly with the k-mesh. The density, the spin and orbital moments and the elements' shares have a Gaussian smearing of 0.1 eV. The PAW data and the cutoff, of 561 eV, are the defaults of the DFT code."]}, "run_times": {"this_property": ["r²SCAN single point (14 atoms, 250 k-points, spin-polarised): 42 s on 8 vCPUs (Intel Xeon).", "NumPy and SciPy, dipolar sum over the spin density: 10 s on 8 vCPUs (Intel Xeon).", "r²SCAN single point with force-theorem magnetic anisotropy, continued from the converged state (14 atoms, 250 k-points, 2,000-point k-mesh for the non-self-consistent bands, spin-polarised): 8.8 min on 8 vCPUs (Intel Xeon).", "Together these used 78 vCPU-minutes."]}}